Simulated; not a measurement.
{"formula": "Rb2CaPd3F12", "space_group": "P-1", "property": "effective masses", "method": {"name": "r²SCAN without spin–orbit coupling or phonons, as the bare bands' conductivity masses, averaged over each edge's carriers at 300 K", "program": "The DFT code and BoltzTraP2 26.3.1"}, "notes": ["A carrier's mass is the harmonic mean over directions.", "The distance to the next band is the least at one k-point, among the states within 0.1 eV of the edge.", "The moments are held in their order, which a real crystal may have lost at 300 K. Another order, even of nearly the same energy, can halve or double a heavy mass.", "Values are capped at 50 mₑ. A heavier mass is only rough, and the interpolation's noise can make it far too light.", "The remaining notes are on the crystal's structure and ground state.", "r²SCAN can choose the wrong magnetic order, or give one to a crystal that really has none."], "caution": "Some of these results are doubtful; see the notes after them.", "structure": {"cell": {"a": 6.998, "b": 7.396, "c": 7.599, "alpha": 117.51, "beta": 116.74, "gamma": 92}, "sites": [["Rb", "2i", 0.1116, 0.3284, 0.6836], ["Ca", "1a", 0, 0, 0], ["Pd", "1d", 0.5, 0, 0], ["Pd", "1f", 0.5, 0, 0.5], ["Pd", "1h", 0.5, 0.5, 0.5], ["F", "2i", 0.149, 0.9537, 0.2924], ["F", "2i", 0.188, 0.4377, 0.4093], ["F", "2i", 0.2214, 0.8001, 0.8797], ["F", "2i", 0.3482, 0.2264, 0.1443], ["F", "2i", 0.3621, 0.0059, 0.7114], ["F", "2i", 0.4503, 0.6602, 0.3395]], "relaxed_in": "r²SCAN", "starting_structure": "a calculated one from the Alexandria database"}, "values": {"electron_mass_mₑ": 4.6, "electron_masses_by_direction_mₑ": {"at 3° from c": 1.9, "at 14° from the normal to the bc plane": 8.3, "at 21° from [1−10]": "over 50"}, "electron_density_of_states_mass_mₑ": 6.3, "effective_density_of_conduction_states_at_300_K_per_cm3": 4e+20, "distance_to_the_next_conduction_band_of_its_spin_eV": 0.25, "hole_mass_mₑ": 7.1, "hole_masses_by_direction_mₑ": {"at 19° from the normal to the ac plane": 3.0, "at 6° from c": 12, "normal to the bc plane": "over 50"}, "hole_density_of_states_mass_mₑ": 6.7, "effective_density_of_valence_states_at_300_K_per_cm3": 4.3e+20, "distance_to_the_next_valence_band_of_its_spin_eV": 0.02}, "ground_state": {"method": "r²SCAN", "program": "dft", "energy_above_hull_meV_per_atom": 43, "magnetic_order": "antiferromagnetic", "kind_of_order_is_decided_in_this_method": false}, "notes_on_the_results": {"notes": ["Electrons: 1.90 mₑ at 3° from c, 8.31 at 14° from the normal to the bc plane and 83 at 21° from [1−10], with a harmonic mean of 4.55. Their density-of-states mass, with all bands and valleys, is 6.32 mₑ. At the edge's own wavevector, the next band of its spin lies 0.37 eV higher. Among the states within 0.1 eV of the edge, that vertical distance falls to about 0.25 eV.", "Holes: 2.97 mₑ at 19° from the normal to the ac plane, 12.2 at 6° from c and 570 normal to the bc plane, with a harmonic mean of 7.15. Their density-of-states mass, with all bands and valleys, is 6.66 mₑ. At the edge's own wavevector, the next band of its spin lies 0.12 eV lower. Among the states within 0.1 eV of the edge, that vertical distance falls to about 0.02 eV.", "The gap of these bands, 1.04 eV, is well under HSE06's, 2.65, so their edges may be other states than the real ones, or have other shapes.", "The magnetic cell is twice as large as the crystal's primitive cell. That folds the bands, so the next band can be the same one, brought from another wavevector.", "The remaining notes are on the crystal's structure and ground state.", "The crystal's relaxation began in space group R-3m with 18 atoms in the primitive cell, and didn't keep that symmetry.", "The magnetic order is undecided, since the lowest states are too close to rank with confidence.", "Without a U, the gap in r²SCAN of a compound with moments on an open d shell can be several times too narrow."], "on_the_method": {"known_error": "We have no test on magnets or on bands as narrow as its electrons' and holes', whose masses depend strongly on the functional, and whose real carriers often hop as small polarons."}}, "run_times": {"this_property": ["r²SCAN single point with band energies, 6 runs (36 atoms, 64 k-points, spin-polarised): from 4.0 min (bands at 160 k-points) to 10 min (bands at 301 k-points) on 16 vCPUs (Intel Xeon), summing to 39 min.", "r²SCAN single point with band energies (36 atoms, 64 k-points, bands at 1 k-point, spin-polarised): 4.8 min on 4 vCPUs (Intel Xeon).", "BoltzTraP2, band interpolation and Boltzmann transport (36 atoms, 14 bands, 317 irreducible k-points): 7 s on 4 vCPUs (AMD EPYC).", "Together these used 11 vCPU-hours."]}}